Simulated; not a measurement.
{"formula": "Na4CdU3N8", "space_group": "R-3m", "property": "point defect", "of": {"defect": "Eu on Na's site", "site": ["Na", "3a", 0, 0, 0]}, "method": {"name": "HSE06 supercell at one k-point, with the atoms held where r²SCAN left them after a search in PBEsol, and corrected for its size", "program": "VASP 6.6.1, with our DFT code for the band gap and the permittivities, and pydefect 0.10.1 for the correction", "known_error": "Levels of a 4f shell weren't checked against measurement, but in r²SCAN Eu's lay 1.1 and 2.9 eV nearer the valence band, in two crystals, than an empirical model of spectra puts them."}, "notes": ["Each charge's spin was set by Hund's rule. Only the nearest neighbours are listed, so longer bonds may be left out.", "The remaining notes are on the crystal's structure and ground state.", "One of its competing phases is an azide, and r²SCAN makes azides too stable beside N₂. So an azide can seem stable though the real one would release energy by giving off N₂.", "In our tests against measurement, r²SCAN bound U₂N₃ too strongly, by 0.12 to 0.15 eV per atom, though it had UN's formation energy right.", "With spin–orbit coupling a gap in r²SCAN is usually too narrow, so it needn't be nearer the real one than the gap without."], "caution": "Some of these results are doubtful; see the notes after them.", "structure": {"cell": {"a": 6.901, "c": 16.82}, "sites": [["Na", "3a", 0, 0, 0], ["Na", "9e", 0.5, 0, 0], ["Cd", "3b", 0, 0, 0.5], ["U", "9d", 0.5, 0, 0.5], ["N", "6c", 0, 0, 0.23], ["N", "18h", 0.1482, 0.8518, 0.1037]], "relaxed_in": "r²SCAN", "starting_structure": "a calculated one from the Alexandria database"}, "values": {"host_band_gap_eV": 2.27, "stable_charges": [2, 0], "further_charges_may_be_stable": true, "transition_levels": [{"charges": "+2/0", "above_valence_band_eV": 1.22, "below_conduction_band_eV": 1.06}]}, "ground_state": {"method": "r²SCAN", "program": "our DFT code", "energy_above_hull_meV_per_atom": 27, "magnetic_order": "none"}, "notes_on_the_results": {"notes": ["Charges from +4 to 0 were calculated, in a supercell of 64 atoms whose images lie 9.7 Å apart. There, at one mean-value k-point, away from Γ, VASP relaxed 18 defect structures with PBEsol, and then, with r²SCAN, the best at each charge that the defect held. A relaxation stops, often at its first step in the second functional, once it is predicted to gain under 4 meV more in the first or 8 meV in the second, and that gain is counted. One that runs out of steps may have up to 50 meV left. The size correction (after Kumagai and Oba) uses a static permittivity of 9 to 30 by axis. Of two sites it is on the one that is lowest at a charge of +2, by 0.89 eV in PBEsol. Its other charges were started only there, and on another site its levels may differ.", "VASP then ran HSE06 on four of the defect's structures and on the perfect cell, with the atoms held. Those are the states that were stable in r²SCAN or might become so, with any other spin that lay lowest in PBEsol but that neither of the two could hold, and the hybrid hasn't tested any other charge. The valence-band top is the perfect cell's highest level, moved by r²SCAN's step from its k-point to the true top, and the gap of 2.3 eV is HSE06's by our DFT code. These values leave out spin–orbit coupling, which narrows the ground state's gap by 0.21 eV.", "As the Fermi level rises through the gap, the defect's charge goes from +2 to 0. (+2/0) lies 1.22 eV above the valence-band top and 1.06 eV below the conduction-band bottom. It takes more than one electron at once (negative U), and there the charge +1 lies 0.29 eV higher. No negative state was found to be stable in the gap.", "Counting from the valence-band top, the study from r²SCAN's energies, in the same gap, has (+2/+1) at 0.97 eV; (+1/0) at 1.35 eV.", "At a charge of +2, with six unpaired electrons and 98% of the atoms' spin on one Eu, it has 6 N at 2.40 to 2.45 Å, where Na had 6 N at 2.49 Å. At a charge of 0, with eight unpaired electrons and 70% of the atoms' spin on one Eu, it has 6 N at 2.45 Å, where Na had 6 N at 2.49 Å.", "In HSE06 some of the charge is in a band at a charge of +3, so that state is left out.", "At a charge of 0, HSE06 leaves a force of 1.2 eV/Å, net of any in the perfect cell, on an atom, so that state might gain up to some tenths of an eV by relaxing.", "Where Eu has a partly filled d or f shell, its levels are less sure, since its structures and spins come from semilocal functionals, and a hybrid too can misplace such a shell. Spin–orbit coupling is left out, though it is strong in the f shell of Eu. Much of the conduction-band bottom lies on U, whose 5f levels r²SCAN misplaces, so the defect's levels are less sure than usual. No run was made at a negative charge, since the search stops where PBEsol shows no level of the defect's own for more electrons, so such a state isn't ruled out.", "The remaining notes are on the crystal's structure and ground state.", "At its size, the gap in r²SCAN is typically 20 to 40% too narrow, by our tests, and can be under half the real one."]}, "run_times": {"this_property": ["Our DFT code, r²SCAN single point (16 atoms, 50 k-points): 9 s on 4 vCPUs (Intel Xeon).", "Our DFT code, HSE06 single point (16 atoms, 4×4×4 k-mesh): 36 s on 16 vCPUs (Intel Xeon).", "Our DFT code, r²SCAN single point with band energies (16 atoms, 108 k-points, bands at 4 k-points): 18 s on 4 vCPUs (Intel Xeon).", "Our DFT code, r²SCAN DFPT Γ-point phonons, permittivity and Born charges with their ground state (16 atoms, 98 k-points, 256-point k-mesh for the field's response in a reduced basis): 19 min on 16 vCPUs (Intel Xeon).", "pydefect, finite-size charge corrections, 21 runs: 2 to 3 s each on 4 vCPUs, summing to 52 s.", "Its runs, timed or not, include those on the perfect crystal, and the semilocal search for the defect's structures."]}}